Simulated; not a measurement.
{"formula": "Nd2Pt2O7", "space_group": "Fd-3m", "property": "Seebeck coefficient against doping and temperature", "of": {"carriers": "holes"}, "method": {"name": "Boltzmann equation at a constant relaxation time, on r²SCAN's bands with spin–orbit coupling", "program": "VASP 6.6.1 and BoltzTraP2 26.3.1", "known_error": "In our only tests with gaps over 1 eV in r²SCAN, on three oxides and TiCoSb, whose gaps reach 2.2 eV, it fell short of all 14 measured coefficients, typically by a third."}, "notes": ["The bands are VASP's, with its own PAW files, since our DFT code can't give spin–orbit coupling with the PAW files that we made to hold 4f in the core. So their gap without the coupling can differ from the ground state's.", "BoltzTraP2 interpolated the bands from 40 k-points that symmetry leaves distinct, and misses further points near the edges by about 1 meV.", "Each mass is that of one parabolic band with as many holes and the same conductivity or Seebeck coefficient. Those are of the holes alone, and count the undoped crystal's own among them.", "While one sign of carrier conducts, the coefficient depends on how the relaxation time changes with energy, and not on its length. The second set of values has scattering in proportion to the density of states, which in doped crystals missed measurements by more, nearly always falling short, and sometimes had the wrong sign.", "Doping only moves the Fermi level in the static crystal's bands, which is crude at 10²¹ per cm³. Phonon drag and polarons are left out, and whether the crystal can be so doped or so heated isn't calculated.", "The remaining notes are on the crystal's structure and ground state.", "Nd is calculated as trivalent, with its 4f electrons held in the core, so their moment and levels are left out. Its PAW file is pslibrary's, regenerated with an added f projector that was set by agreement with VASP.", "In our tests on compounds of Rh, Ir, Pd, Pt or Au with oxygen or a halogen, the gap in r²SCAN was typically 30 to 50% narrower than HSE06's, which may itself be too wide.", "The ground state's values with spin–orbit coupling are our DFT code's without it, plus the changes that VASP finds in r²SCAN, since our DFT code can't add it with our PAW files that hold 4f electrons in the core."], "caution": "Some of these results are doubtful; see the notes after them.", "structure": {"origin_choice": 2, "cell": {"a": 10.428}, "sites": [["Nd", "16c", 0, 0, 0], ["Pt", "16d", 0.5, 0.5, 0.5], ["O", "8a", 0.125, 0.125, 0.125], ["O", "48f", 0.4161, 0.125, 0.125]], "relaxed_in": "r²SCAN", "starting_structure": "a measured one from the Crystallography Open Database"}, "values": {"net_doping_per_cm3": [1e+18, 1e+19, 1e+20, 1e+21], "seebeck_coefficient_microvolt_per_K": {"300 K": [777, 579, 381, 190], "600 K": [837, 639, 440, 242], "900 K": [322, 652, 462, 262]}, "seebeck_coefficient_with_scattering_by_density_of_states_microvolt_per_K": {"300 K": [762, 564, 369, 205], "600 K": [872, 674, 477, 282], "900 K": [-367, 644, 491, 291]}, "conductivity_over_relaxation_time_1e18_per_ohm_m_s": {"300 K": [0.0039, 0.039, 0.39, 3.5], "600 K": [0.0031, 0.031, 0.31, 3.0], "900 K": [0.0044, 0.03, 0.3, 2.9]}, "undoped_seebeck_coefficient_microvolt_per_K": {"900 K": -617}, "undoped_seebeck_coefficient_with_scattering_by_density_of_states_microvolt_per_K": {"900 K": -720}, "undoped_conductivity_over_relaxation_time_1e18_per_ohm_m_s": {"900 K": 0.0065}, "undoped_carriers_of_each_sign_per_cm3": {"900 K": 2.4e+17}, "fermi_level_below_the_valence_band_top_eV": {"300 K": [-0.18, -0.12, -0.06, 0.01], "600 K": [-0.41, -0.29, -0.17, -0.04], "900 K": [-0.63, -0.46, -0.28, -0.09]}, "conductivity_mass_in_electron_masses": {"300 K": [7.1, 7.1, 7.2, 8.1], "600 K": [9.0, 9.0, 9.0, 9.3], "900 K": [9.5, 9.5, 9.6, 9.7]}, "seebeck_mass_in_electron_masses": {"300 K": [9.0, 9.0, 9.0, 8.8], "600 K": [7.2, 7.2, 7.1, 6.9], "900 K": [5.6, 5.6, 5.6, 5.4]}, "highest_power_factor_over_relaxation_time_1e10_W_per_m_K2_s": {"300 K": 13, "600 K": 18, "900 K": 20}, "doping_at_that_power_factor_per_cm3": {"300 K": 1e+21, "600 K": 1e+21, "900 K": 1e+21}, "seebeck_coefficient_at_that_power_factor_microvolt_per_K": {"300 K": 190, "600 K": 242, "900 K": 262}, "gap_of_these_bands_eV": 1.3}, "ground_state": {"method": "r²SCAN", "program": "our DFT code", "energy_above_hull_meV_per_atom": 0, "magnetic_order_without_4f_moments": "none"}, "notes_on_the_results": {"notes": ["The undoped crystal's own electrons and holes change the coefficient by 10 μV/K or more up to 10¹⁸ per cm³ at 900 K, and the second set's often at heavier doping and lower temperature too. Those values hang on the gap, and on giving electrons and holes the same relaxation time. r²SCAN usually makes a gap too narrow. In our DFT code and without spin–orbit coupling, HSE06 gives these bands a gap of 2.67 eV.", "The holes are so heavy that they may hop rather than move in bands, which the calculation assumes.", "The bands have a gap of 1.30 eV, against a gap of 1.38 eV without spin–orbit coupling. The 4f electrons of Nd are held in the core. That leaves out their moments, which would scatter the carriers, and their levels, which may lie in the gap and trap them.", "Within 0.3 eV of their top, the valence bands have maxima at X (3 valleys, shared by 2 bands). Valleys with a barrier of under 15 meV between them count as one.", "The undoped values hang on the gap, and the coefficient above all on the assumption that electrons and holes have the same relaxation time. At 300 and 600 K the gap is too wide for the sums to give them.", "The highest power factor is sought among the dopings of 10¹⁷ to 10²¹ per cm³ that give the coefficient the carriers' own sign, and leave the Fermi level within 0.5 eV of the gap. At 300, 600 and 900 K it is still rising at one of those limits."]}, "run_times": {"this_property": ["VASP, r²SCAN single point, 2 runs (22 atoms): 2.1 min (16 k-points, light settings) and 4.3 min (4×4×4 k-mesh) on 4 vCPUs (AMD EPYC).", "VASP, r²SCAN single point with band energies (22 atoms, 3×3×3 k-mesh, bands at 25 k-points): 11 min on 4 vCPUs (AMD EPYC).", "VASP, r²SCAN+SOC single point with band energies, 3 runs (22 atoms, 3×3×3 k-mesh): from 11 min (bands at 5 k-points) to 52 min (bands at 65 k-points) on 16 vCPUs (AMD EPYC), summing to 84 min.", "BoltzTraP2, band interpolation and Boltzmann transport (22 atoms, 13 bands, 40 irreducible k-points): 4 s on 4 vCPUs (AMD EPYC).", "BoltzTraP2, band interpolation and search for valleys (22 atoms, 13 bands, 40 irreducible k-points): 2 s on 4 vCPUs (AMD EPYC).", "Together these used 23 vCPU-hours."]}}